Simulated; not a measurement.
{"formula": "SrPd2GaSb", "space_group": "P4/nmm", "property": "Bader charges", "method": {"name": "r²SCAN, with Bader's analysis of the density", "program": "our DFT code", "known_error": "In our tests on over 100 crystals, our DFT code's and VASP's mean charges of an element differed by 0.01 e in the median, and by about 0.3 e at most, in perchlorates, where our DFT code's match a calculation with all the electrons."}, "notes": ["Sites are numbered by element in the order of the structure's list, and are given only where an element's atoms differ by 0.05 e or more.", "A Bader charge is not an oxidation state: in a salt it's usually smaller, and in an alloy it also counts how the atoms share the space.", "Our own script averages the atoms' charges, and gives any maximum of the density on a bond between two like atoms of a non-metal or metalloid to those atoms.", "Electrons between the atoms, as in an electride, count as an atom's unless the density has a maximum there.", "The values leave out spin–orbit coupling."], "structure": {"origin_choice": 2, "cell": {"a": 4.572, "c": 10.345}, "sites": [["Sr", "2c", 0.25, 0.25, 0.2484], ["Pd", "2a", 0.75, 0.25, 0], ["Pd", "2c", 0.25, 0.25, 0.6039], ["Ga", "2b", 0.75, 0.25, 0.5], ["Sb", "2c", 0.25, 0.25, 0.8608]], "relaxed_in": "r²SCAN", "starting_structure": "a calculated one from the Open Quantum Materials Database"}, "values": {"mean_charges_e": {"Sr": 1.42, "Pd": -0.75, "Ga": 0.24, "Sb": -0.15}, "charges_of_unlike_sites_e": {"Pd1": -0.55, "Pd2": -0.96}, "mean_basin_volumes_Å3": {"Sr": 18.9, "Pd": 22.6, "Ga": 17.8, "Sb": 26.1}}, "ground_state": {"method": "r²SCAN", "program": "our DFT code", "energy_above_hull_meV_per_atom": 59, "magnetic_order": "none"}, "run_times": {"this_property": ["Our DFT code, r²SCAN single point with Bader charges (10 atoms, 432 k-points): 29 s on 4 vCPUs (AMD EPYC)."]}}